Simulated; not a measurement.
{"formula": "Pd2CuAg", "space_group": "R3m", "property": "electric field gradients and quadrupole couplings", "method": {"name": "r²SCAN", "program": "our DFT code", "known_error": "In our tests on 74 crystals, 83 quadrupole couplings of various elements lay typically 10% from the measured ones, and within 25% four times in five, though small ones can be far off."}, "notes": ["The gradients are for atoms at rest. Vzz is the tensor's principal value of largest size. A coupling is the size of eQVzz/h, for the isotope's tabulated quadrupole moment Q (Stone, IAEA, INDC(NDS)-0833, 2021). A site's number counts its element's sites in the structure's order."], "caution": "Some of these results are doubtful; see the notes after them.", "values": {"sites": {"Pd1": {"Vzz_1e21_V_per_m2": 0.09, "asymmetry": 0.0, "isotope": "105Pd", "quadrupole_coupling_size_MHz": 1.4, "highest_NQR_line_MHz": 0.42}, "Pd2": {"Vzz_1e21_V_per_m2": -0.21, "asymmetry": 0.0, "isotope": "105Pd", "quadrupole_coupling_size_MHz": 3.41, "highest_NQR_line_MHz": 1.02}, "Cu": {"Vzz_1e21_V_per_m2": -2.04, "asymmetry": 0.0, "Vzz_axis": "along c", "isotope": "63Cu", "quadrupole_coupling_size_MHz": 10.8, "highest_NQR_line_MHz": 5.41}, "Ag": {"Vzz_1e21_V_per_m2": -2.67, "asymmetry": 0.0}}}, "structure": {"cell": {"a": 2.77, "c": 26.536}, "sites": [["Pd", "3a", 0, 0, 0], ["Pd", "3a", 0, 0, 0.1782], ["Cu", "3a", 0, 0, 0.5892], ["Ag", "3a", 0, 0, 0.4223]], "relaxed_in": "r²SCAN", "starting_structure": "a calculated one from the Alexandria database"}, "ground_state": {"method": "r²SCAN", "program": "our DFT code", "energy_above_hull_meV_per_atom": 33, "magnetic_order": "none"}, "notes_on_the_results": {"notes": ["By Löwdin's projections, Cu's d orbitals hold 9.80 electrons, and dxy + dx²−y² − (dxz + dyz)/2 − dz² is +0.03, with z along the axis of Vzz. These counts move charge from anions to cations, so they compare only between sites with like neighbours, and to about 0.03 electron. A positive imbalance makes Vzz more positive, but uneven p orbitals, which aren't counted, often outweigh it.", "The gradient at Pd1 and Pd2 is what is left of large parts that cancel. In our repeats of gradients over 0.3 × 10²¹ V/m² that passed our other checks, our DFT code's and VASP's sizes differed by over a quarter at 3 of 36 sites of Pd and 12 of 55 of Pt.", "At Pd1, Pd2 and Ag, a coarser mesh of k-points may change the gradient by up to a quarter, or by 0.04 × 10²¹ V/m² where it is small."]}, "run_times": {"this_property": ["Our DFT code, r²SCAN single point with electric field gradients, 2 runs (4 atoms): 26 s (8,192 k-points) and 58 s (21,296 k-points) on 16 vCPUs (Intel Xeon).", "Our DFT code, r²SCAN single point (4 atoms, 3,456 k-points): 73 s on 4 vCPUs (Intel Xeon).", "Together these used 27 vCPU-minutes."]}}